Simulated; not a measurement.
{"formula": "Tl2Dy2NpS6", "space_group": "C2/m", "property": "band gap", "method": {"name": "HSE06, without phonons or spin–orbit coupling", "program": "our DFT code", "known_error": "We have no test on such magnets, and in our tests on four magnetic dioxides of actinides HSE06 missed the measured gap by 0.3 eV on average."}, "notes": ["Whether the gap is direct is judged in the zone of the magnetic cell, which is twice as large as the crystal's primitive cell and folds its bands.", "Real 4f levels can lie within the gap, and absorb light below it.", "Spin–orbit coupling, which is left out, splits a partly filled f shell, and may change this gap markedly.", "The remaining notes are on the crystal's structure and ground state.", "Dy is calculated as trivalent, with its 4f electrons held in the core, so their moment and levels are left out. Its PAW file is pslibrary's, regenerated with an added f projector that was set by agreement with VASP.", "A partly filled 5f shell has several states in r²SCAN, and a calculation can end in one that is up to 0.1 eV per atom above the lowest, with another gap and another ranking of the magnetic orders.", "The ground state's moments on neptunium are the spins alone, without the orbital moments that spin–orbit coupling brings. The real moments on neptunium, and their order, may be quite different, or they may vanish.", "r²SCAN puts the filled 5f levels of neptunium too high and the empty ones too low, so the real gap may be much wider than r²SCAN's.", "The ground state's values with spin–orbit coupling are our DFT code's without it, plus the changes that VASP finds in r²SCAN, since our DFT code can't add it with our PAW files that hold 4f electrons in the core.", "r²SCAN+rVV10 can choose the wrong magnetic order, or give one to a crystal that really has none."], "structure": {"cell": {"a": 6.887, "b": 11.937, "c": 7.805, "beta": 107.4}, "sites": [["Tl", "4g", 0, 0.1688, 0], ["Dy", "4h", 0, 0.3335, 0.5], ["Np", "2c", 0, 0, 0.5], ["S", "4i", 0.2607, 0, 0.3021], ["S", "8j", 0.2302, 0.1651, 0.6968]], "relaxed_in": "r²SCAN+rVV10", "starting_structure": "a calculated one from the Alexandria database"}, "values": {"band_gap_eV": 2.18, "gap_type": "indirect", "least_direct_gap_eV": 2.3, "band_gap_with_spin_orbit_eV": null}, "ground_state": {"method": "r²SCAN+rVV10", "program": "our DFT code", "energy_above_hull_meV_per_atom": 26, "band_gap_eV": 1.37, "band_gap_with_spin_orbit_eV": 1.31, "magnetic_order_without_4f_moments": "antiferromagnetic"}, "notes_on_the_results": {"notes": ["HSE06 with spin–orbit coupling isn't set up here for magnets. The change that the coupling makes in VASP's r²SCAN would leave a gap of 2.11 eV, but what it does to this partly filled shell there needn't hold in HSE06."]}, "run_times": {"this_property": ["Our DFT code, HSE06 single point with band energies, 2 runs (22 atoms, 18 k-points, bands at 7 k-points, spin-polarised): 22 to 24 min each on 32 vCPUs (Intel Xeon).", "Our DFT code, PBEsol+U single point, with its SCF unconverged (22 atoms, 6 k-points, spin-polarised): 1.7 min on 4 vCPUs (Intel Xeon).", "Our DFT code, PBEsol+U single point, 2 runs (22 atoms, 6 k-points, spin-polarised): 21 s to 5.0 min each on 4 vCPUs (Intel Xeon).", "Our DFT code, PBEsol+U search for the lowest filling of the orbitals (22 atoms, 6 k-points, spin-polarised, light settings): 2.7 min on 4 vCPUs (Intel Xeon).", "Together these used 25 vCPU-hours."]}}